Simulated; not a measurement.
{"formula": "InSe", "space_group": "C2/m", "property": "point defect", "of": {"defect": "F on Se's site"}, "method": {"name": "DD-RSH-CAM supercell at one k-point, with the atoms held where r²SCAN+rVV10 left them after a search in PBEsol, and corrected for its size", "program": "VASP 6.6.1, with our DFT code for the band gap and the permittivities, and pydefect 0.10.1 for the correction", "known_error": "Seventeen donors' levels were 0.19 eV from measured ones on average, but the six deeper than 0.1 eV were 0.4 off and the worst 1.7."}, "notes": ["Charges from +1 to −1 were calculated, in a supercell of 48 atoms whose images lie 11.1 Å apart. There, at one mean-value k-point, away from Γ, VASP relaxed nine defect structures with PBEsol, and then, with r²SCAN+rVV10, the best at each charge that the defect held. A relaxation stops, often at its first step in the second functional, once it is predicted to gain under 4 meV more in the first or 8 meV in the second, and that gain is counted. One that runs out of steps may have up to 50 meV left. The size correction (after Kumagai and Oba) uses a static permittivity of 11 to 20 by axis.", "Only the nearest neighbours are listed, so longer bonds may be left out.", "The remaining notes are on the crystal's structure and ground state.", "The gap in r²SCAN+rVV10 is typically 20 to 30% too narrow, by our tests."], "caution": "The crystal's structure or ground state is in some doubt; see the notes after the results.", "structure": {"cell": {"a": 11.752, "b": 4.106, "c": 4.711, "beta": 110.35}, "sites": [["In", "4i", 0.1131, 0, 0.4644], ["Se", "4i", 0.3424, 0, 0.8506]], "relaxed_in": "r²SCAN+rVV10", "starting_structure": "a calculated one from the Materials Project"}, "values": {"host_band_gap_eV": 1.68, "stable_charges": [1, -1], "transition_levels": [{"charges": "+1/-1", "above_valence_band_eV": 1.37, "below_conduction_band_eV": 0.31}]}, "ground_state": {"method": "r²SCAN+rVV10", "program": "our DFT code", "energy_above_hull_meV_per_atom": 14, "magnetic_order": "none"}, "notes_on_the_results": {"notes": ["VASP then ran DD-RSH-CAM on two of the defect's structures and on the perfect cell, with the atoms held. Those are the states that were stable in r²SCAN or might become so, and the hybrid hasn't tested any other charge. The valence-band top is the perfect cell's highest level, moved by r²SCAN's step from its k-point to the true top, and the gap of 1.7 eV is DD-RSH-CAM's by our DFT code. DD-RSH-CAM's share of exact exchange falls from 100% at short range to 10% at long range, which is the inverse of the crystal's electronic permittivity, and is half way between at 0.4 Å.", "As the Fermi level rises through the gap, the defect's charge goes from +1 to −1. (+1/−1) lies 1.37 eV above the valence-band top and 0.31 eV below the conduction-band bottom. It takes more than one electron at once (negative U), and there the charge 0 lies 0.30 eV higher by a hydrogen-like estimate.", "Counting from the valence-band top, the study from r²SCAN+rVV10's energies, in HSE06's gap of 1.6 eV, has (+1/−1) at 1.19 eV. That puts (+1/−1) 0.39 eV below HSE06's conduction-band bottom.", "At a charge of +1, it has 3 In at 2.33 to 2.37 Å, where Se had 3 In at 2.68 Å, and lies 0.9 Å off the site. At a charge of −1, it has 3 In at 2.16 to 2.76 Å, where Se had 3 In at 2.68 Å, and lies 0.9 Å off the site.", "The remaining notes are on the crystal's structure and ground state.", "The crystal lies 14 meV per atom above another structure of this formula, one from the Materials Project in space group R3m."]}, "run_times": {"this_property": ["Our DFT code, r²SCAN DFPT permittivity and Born charges with their ground state (4 atoms, 147 k-points, 784-point k-mesh for the density and further k-points of its own for the field's response): 30 s on 16 vCPUs (AMD EPYC).", "Our DFT code, RPA@r²SCAN dielectric matrix at one q-point with its ground state (4 atoms, 6 k-points, 957 empty bands, 150 eV screening cutoff): 9 s on 16 vCPUs (AMD EPYC).", "Our DFT code, DD-RSH-CAM single point (4 atoms, 147 k-points): 39 s on 16 vCPUs (AMD EPYC).", "Our DFT code, DD-RSH-CAM's screened stand-in single point with band energies (4 atoms, 147 k-points, bands at 8 k-points): 98 s on 16 vCPUs (AMD EPYC).", "Our DFT code, r²SCAN single point, 2 runs (4 atoms): 6 s (100 k-points) and 10 s (360 k-points) on 4 vCPUs (AMD EPYC).", "Our DFT code, r²SCAN single point with band energies, 5 runs (4 atoms): from 6 s (100 k-points, bands at 11 k-points) to 10 s (100 k-points, bands at 156 k-points) on 4 vCPUs (AMD EPYC), summing to 38 s.", "Our DFT code, HSE06 single point with band energies (4 atoms, 147 k-points, bands at 8 k-points): 80 s on 16 vCPUs (AMD EPYC).", "Our DFT code, r²SCAN DFPT Γ-point phonons, permittivity and Born charges with their ground state (4 atoms, 147 k-points, 784-point k-mesh for the density and further k-points of its own for the field's response): 34 s on 16 vCPUs (AMD EPYC).", "pydefect, finite-size charge corrections, 10 runs: 2 to 3 s each on 4 vCPUs (AMD EPYC), summing to 22 s.", "Its runs, timed or not, include those on the perfect crystal, and the semilocal search for the defect's structures."]}}